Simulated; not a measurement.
{"formula": "LuFe4B", "space_group": "P6/mmm", "property": "electric field gradients and quadrupole couplings", "method": {"name": "r²SCAN", "program": "dft", "known_error": "In our tests on 74 crystals, none a known magnet or with a U, 83 quadrupole couplings lay typically 10% from the measured ones, but small ones can be far off, and in four salts with nearly degenerate d orbitals Fe's Mössbauer splittings were mostly 1.6 to 3 times too large."}, "notes": ["The gradients are for atoms at rest. Vzz is the tensor's principal value of largest size. A coupling is the size of eQVzz/h, for the isotope's tabulated quadrupole moment Q (Stone, IAEA, INDC(NDS)-0833, 2021). A site's number counts its element's sites in the structure's order.", "Spin–orbit coupling is left out, which can move the gradients at and beside Lu. In our tests it moved some heavy elements' by next to nothing, and Bi's in Bi₂Se₃ by over half.", "The gradients are those of the magnetic state, whose order, uneven filling of the orbitals or slight distortion can give a site a gradient or an asymmetry that the structure's symmetry forbids. Where it makes a site's atoms differ, the largest is given. An NQR line leaves out the hyperfine field of that order, which would split it.", "The remaining notes are on the crystal's structure and ground state.", "r²SCAN puts the magnetic metals Cr, Fe and Co too low in energy beside many of their compounds, so one that has been made can seem unstable, most of all where that element is among its competing phases.", "r²SCAN can give a metal moments that are too large, or that the real one lacks, and can choose the wrong order."], "values": {"sites": {"Lu1": {"Vzz_1e21_V_per_m2": 13.0, "asymmetry": 0.0, "isotope": "175Lu", "quadrupole_coupling_size_MHz": 1095, "highest_NQR_line_MHz": 235}, "Lu2": {"Vzz_1e21_V_per_m2": 4.31, "asymmetry": 0.0, "isotope": "175Lu", "quadrupole_coupling_size_MHz": 364, "highest_NQR_line_MHz": 78.0}, "Fe1": {"Vzz_1e21_V_per_m2": -7.84, "asymmetry": 0.0}, "Fe2": {"Vzz_1e21_V_per_m2": -6.88, "asymmetry": 0.5}, "B": {"Vzz_1e21_V_per_m2": -0.72, "asymmetry": 0.0, "Vzz_axis": "along c", "isotope": "11B", "quadrupole_coupling_size_MHz": 0.711, "highest_NQR_line_MHz": 0.356}}}, "structure": {"cell": {"a": 5.013, "c": 7.022}, "sites": [["Lu", "1a", 0, 0, 0], ["Lu", "1b", 0, 0, 0.5], ["Fe", "2c", "1/3", "2/3", 0], ["Fe", "6i", 0.5, 0, 0.2848], ["B", "2d", "1/3", "2/3", 0.5]], "relaxed_in": "r²SCAN", "starting_structure": "a calculated one from the Materials Project"}, "ground_state": {"method": "r²SCAN", "program": "dft", "energy_above_hull_meV_per_atom": 34, "magnetic_order": "ferromagnetic"}, "notes_on_the_results": {"notes": ["By Löwdin's projections, B's p orbital along the axis of Vzz holds 1.03 electrons, and the two across it 0.92 each on average. These counts move charge from anions to cations, so they compare only between sites with like neighbours, and to about 0.03 electron. In our tests an imbalance of under 0.2 electron followed the gradient poorly.", "At Lu1, Lu2, Fe1 and Fe2, a coarser mesh of k-points may change the gradient by up to a quarter, or by 0.04 × 10²¹ V/m² where it is small."]}, "run_times": {"this_property": ["r²SCAN single point with electric field gradients, 2 runs (12 atoms, spin-polarised): 31 s (700 k-points) and 46 s (1,521 k-points) on 16 vCPUs (AMD EPYC).", "r²SCAN single point (12 atoms, 700 k-points, spin-polarised): 31 s on 16 vCPUs (AMD EPYC).", "Together these used 29 vCPU-minutes."]}}